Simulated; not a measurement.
{"formula": "SiC", "space_group": "P6_3mc", "property": "point defect", "of": {"defect": "N on C's site", "site": ["C", "2a", 0, 0, 0.297]}, "method": {"name": "HSE06 supercell at one k-point, with the atoms held where r²SCAN left them after a search in PBEsol, and corrected for its size", "program": "VASP 6.6.1, with our DFT code for the band gap and the permittivities, and pydefect 0.10.1 for the correction", "known_error": "Twenty donors' levels were 0.13 eV from measured ones on average, but the eight deeper than 0.1 eV were 0.3 off and the worst 1.2."}, "notes": ["Only the nearest neighbours are listed, so longer bonds may be left out.", "The remaining notes are on the crystal's structure and ground state.", "The gap in r²SCAN is typically 20 to 30% too narrow, by our tests."], "caution": "Some of these results are doubtful; see the notes after them.", "structure": {"cell": {"a": 3.078, "c": 40.289}, "sites": [["Si", "2a", 0, 0, 0], ["Si", "2a", 0, 0, 0.125], ["Si", "2a", 0, 0, 0.2501], ["Si", "2b", "1/3", "2/3", 0.0625], ["Si", "2b", "1/3", "2/3", 0.3125], ["Si", "2b", "1/3", "2/3", 0.4376], ["Si", "2b", "1/3", "2/3", 0.6876], ["Si", "2b", "1/3", "2/3", 0.8751], ["C", "2a", 0, 0, 0.0469], ["C", "2a", 0, 0, 0.1719], ["C", "2a", 0, 0, 0.297], ["C", "2b", "1/3", "2/3", 0.1095], ["C", "2b", "1/3", "2/3", 0.3594], ["C", "2b", "1/3", "2/3", 0.4844], ["C", "2b", "1/3", "2/3", 0.7346], ["C", "2b", "1/3", "2/3", 0.9221]], "relaxed_in": "r²SCAN", "starting_structure": "a calculated one from the Materials Project"}, "values": {"host_band_gap_eV": 2.87, "stable_charges": [1, 0], "further_charges_may_be_stable": true, "transition_levels": [{"charges": "+1/0", "above_valence_band_eV": null, "below_conduction_band_eV": null}]}, "ground_state": {"method": "r²SCAN", "program": "our DFT code", "energy_above_hull_meV_per_atom": 0, "magnetic_order": "none"}, "notes_on_the_results": {"notes": ["Charges from +1 to −1 were calculated, in a supercell of 288 atoms whose images lie 9.2 Å apart. There, at one mean-value k-point, away from Γ, VASP relaxed twelve defect structures with PBEsol, and then, with r²SCAN, the best at each charge that the defect held. A relaxation stops, often at its first step in the second functional, once it is predicted to gain under 4 meV more in the first or 8 meV in the second, and that gain is counted. One that runs out of steps may have up to 50 meV left. The size correction (after Kumagai and Oba) uses a static permittivity of 9.8 to 10.3 by axis. Of three sites it is on the one that is lowest at a charge of +1, by 0.01 and 0.06 eV in PBEsol. Its other charges were started only there, and on another site its levels may differ. Of the eight sites that C has, only three were calculated.", "VASP then ran HSE06 on three of the defect's structures and on the perfect cell, with the atoms held. Those are the states that were stable in r²SCAN or might become so, and the hybrid hasn't tested any other charge. The valence-band top is the perfect cell's highest level, moved by r²SCAN's step from its k-point to the true top, and the gap of 2.9 eV is HSE06's by our DFT code.", "A carrier is widely spread in the hybrid. In so small a cell its exchange with itself and the size correction then make its level too deep, so that isn't settled.", "As the Fermi level rises through the gap, the defect's charge goes from +1 to 0. (+1/0) isn't settled, and came out 2.77 eV above the valence-band top and 0.10 eV below the conduction-band bottom. No negative state was found to be stable in the gap (though the crossing (0/−1) lies only 0.14 eV inside the conduction band).", "Counting from the valence-band top, the study from r²SCAN's energies, in the same gap, has (+1/0) shallow, about 0.07 eV from the conduction-band bottom by a hydrogen-like model.", "At a charge of +1, it has 4 Si at 1.91 Å, where C had 4 Si at 1.89 Å. At a charge of 0, with one unpaired electron and 37% of the atoms' spin on six Si and one N, it has 4 Si at 1.91 Å, where C had 4 Si at 1.89 Å.", "At a charge of 0 a carrier has a wide orbital, which in so small a cell gains up to 0.04 eV too much by exchange with itself, so it may be bound that much less.", "At a charge of −1 the extra electrons spread widely from each of the search's usual starting structures that settled in PBEsol, whose conduction band lies too low. So four distorted starting structures were relaxed again at a k-point where that band lies 0.49 eV higher. None gave a settled structure with those electrons localised in the gap. A DX centre isn't ruled out.", "HSE06 often makes so wide a gap too narrow, by a few tenths of an eV or, in the widest, by over 2 eV, so levels may lie further from one edge or both than is given, and one just inside the true gap may be missed.", "The remaining notes are on the crystal's structure and ground state.", "One structure of this formula that might lie lower, SiC (a second form in space group R3m, with 98 atoms in its primitive cell), went uncalculated, so the energy above the hull may be too low."]}, "run_times": {"this_property": ["Our DFT code, r²SCAN single point (32 atoms, 64 k-points): 8 s on 4 vCPUs (AMD EPYC).", "Our DFT code, HSE06 single point (32 atoms, 64 k-points): 62 s on 16 vCPUs (AMD EPYC).", "Our DFT code, r²SCAN single point with band energies (32 atoms, 100 k-points, bands at 4 k-points): 11 s on 4 vCPUs (AMD EPYC).", "Our DFT code, r²SCAN DFPT Γ-point phonons, permittivity and Born charges with their ground state (32 atoms, 64 k-points, further k-points of its own for the field's response): 94 s on 16 vCPUs (AMD EPYC).", "pydefect, finite-size charge corrections, 14 runs: 3 to 7 s each on 4 vCPUs, summing to 72 s.", "Its runs, timed or not, include those on the perfect crystal, and the semilocal search for the defect's structures."]}}